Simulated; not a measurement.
{"formula": "Co3Pt2", "space_group": "Fdd2", "property": "plasma frequency and Fermi velocity", "method": {"name": "r²SCAN", "program": "The DFT code and BoltzTraP2 26.3.1", "known_error": "In our tests on 28 metals, its plasma frequencies missed the measured ones by 13% in the median and were mostly too high, most of all in the magnets Fe and FeSn, at 1.7 and 2.6 times the measured."}, "notes": ["BoltzTraP2 interpolated the bands from 828 irreducible k-points. The sums over the Fermi surface are at 300 K, without spin–orbit coupling. The plasma frequency is Drude's, unscreened. All electrons are taken to have one mean free path λ, which isn't calculated. Correlations that make electrons heavier are left out.", "These are the figures of the magnetic order that is given, and can change much with that order.", "The remaining notes are on the crystal's structure and ground state.", "r²SCAN puts the magnetic metals Cr, Fe and Co too low in energy beside many of their compounds, so one that has been made can seem unstable, most of all where that element is among its competing phases.", "r²SCAN can give a metal moments that are too large, or that the real one lacks, and can choose the wrong order."], "structure": {"cell": {"a": 8.748, "b": 12.684, "c": 4.676}, "sites": [["Co", "8a", 0, 0, 0], ["Co", "16b", 0.0478, 0.1057, 0.4088], ["Pt", "16b", 0.0419, 0.1983, 0.8968]], "relaxed_in": "r²SCAN", "starting_structure": "a calculated one from the Alexandria database"}, "values": {"plasma_frequency_eV": 4.38, "rms_fermi_velocity_1e5_m_per_s": 3.35, "resistivity_times_mean_free_path_1e-16_ohm_m2": 14.8, "lowest_plasma_frequency_eV": 3.95, "highest_plasma_frequency_eV": 4.75, "resistivity_times_mean_free_path_along_best_axis_1e-16_ohm_m2": 13.3, "resistivity_times_mean_free_path_along_worst_axis_1e-16_ohm_m2": 18.0, "spin_polarisation_of_current_percent": 86}, "ground_state": {"method": "r²SCAN", "program": "dft", "energy_above_hull_meV_per_atom": 98, "magnetic_order": "ferromagnetic"}, "notes_on_the_results": {"notes": ["The plasma frequency is 4.75 eV along c, 4.42 along a and 3.95 along b, with a root mean square of 4.38.", "The resistivity times λ is 13.3 × 10⁻¹⁶ Ω m² along c, 13.9 along a and 18.0 along b, with a harmonic mean of 14.8.", "The mean plasma frequency is 4.23 eV for the majority spin and 1.16 eV for the minority spin, which add in squares. In these sums the two spins have 0.13 and 0.72 states per eV and atom, with root-mean-square velocities of 8.17 and 0.97 × 10⁵ m/s. With one relaxation time, the current's spin polarisation is 86%, in favour of the majority spin."]}, "run_times": {"this_property": ["r²SCAN single point with band energies, 7 runs (10 atoms, 768 k-points, spin-polarised): from 45 s (bands at 320 k-points) to 73 s (bands at 280 k-points) on 16 vCPUs (AMD EPYC), summing to 7.2 min.", "BoltzTraP2, band interpolation and Boltzmann transport, 3 runs (10 atoms, 15 bands): from 31 s (828 irreducible k-points) to 45 s (121 irreducible k-points) on 4 vCPUs (AMD EPYC), summing to 1.9 min.", "Together these used 2.0 vCPU-hours."]}}